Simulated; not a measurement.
{"formula": "PtSe4", "space_group": "P2_1/c", "property": "relaxed structure and formation energy", "method": {"name": "r²SCAN+rVV10", "program": "dft", "known_error": "On layered crystals in our tests, it missed measured formation enthalpies by 0.08 eV per atom and volumes by 1.9% on average. Its competing phases and elements may have used any of our builds. Put on one zero, their energies agreed within 0.13 meV per atom in nine of ten, but about one magnetic run in fifty ended in another state."}, "notes": ["A learned potential took the relaxation's first steps, and DFT finished it. No distortion of lower symmetry was looked for, except any that an order of spins or orbitals brings, so the crystal may be unstable against one.", "The values with spin–orbit coupling rest on a further run, with no atom moved. All the others leave it out.", "The hull is built from a list of measured and predicted phases of these elements, in the same method. Most of those were relaxed by a learned potential and then loosely by DFT, which in a few left the potential's cell as it was.", "In our tests the cohesive energies of 22 transition metals missed by 0.4 eV per atom on average, and a compound carries its elements' errors in proportion.", "The states at the Fermi level are averaged over about 0.1 eV.", "A label such as Se1 counts that element's sites, in the structure's order.", "The formation energy is relative to fcc Pt and trigonal Se.", "Our list of phases has no other structure of this formula, so none was compared."], "values": {"formation_energy_eV_per_atom": -0.202, "energy_above_hull_meV_per_atom": 64, "cohesive_energy_eV_per_atom": 3.59, "band_gap_eV": 0.0, "states_at_fermi_level_per_eV_per_atom": 0.21, "unenhanced_sommerfeld_coefficient_mJ_per_K2_per_mol_of_atoms": 0.5, "density_g_per_cm3": 7.46, "volume_Å3_per_atom": 22.75, "magnetic_order": "none", "formation_energy_with_spin_orbit_eV_per_atom": -0.197, "band_gap_with_spin_orbit_eV": 0.0, "states_at_fermi_level_with_spin_orbit_per_eV_per_atom": 0.21, "dimensions_of_bonding": 2, "is_polar": false, "nearest_neighbours_Å": {"Se–Se": 2.36, "Pt–Se": 2.5}, "neighbours": {"Pt": "6 Se (2 at 2.50, 2 at 2.51 and 2 at 2.55 Å) [PtSe₆ octahedron, angles 84 to 96°]", "Se1": "1 Se at 2.36 Å and 2 Pt at 2.51 and 2.55 Å", "Se2": "1 Se at 2.36 Å and 1 Pt at 2.50 Å (Se–Se–Pt 111°)"}, "lowest_mixture_of_other_formulas": [{"formula": "PtSe2", "space_group": "P-3m1", "share_of_atoms": 0.6, "formation_energy_eV_per_atom": -0.443, "structure_is_from": "the Materials Project"}, {"formula": "Se", "share_of_atoms": 0.4}], "energy_above_that_mixture_meV_per_atom": 64}, "structure": {"cell": {"a": 6.639, "b": 4.978, "c": 6.886, "beta": 91.82}, "sites": [["Pt", "2a", 0, 0, 0], ["Se", "4e", 0.2007, 0.1945, 0.2816], ["Se", "4e", 0.2866, 0.6763, 0.9822]], "relaxed_in": "r²SCAN+rVV10", "before_relaxation": {"source": "a calculated one from the Alexandria database", "space_group": "P2_1/c", "cell": {"a": 7.015, "b": 5.027, "c": 6.941, "beta": 93.26}, "sites": [["Pt", "2a", 0, 0, 0], ["Se", "4e", 0.193, 0.1997, 0.2845], ["Se", "4e", 0.2734, 0.6715, 0.9925]]}}, "notes_on_the_results": {"notes": ["Through its 6 Se, Pt shares corners with 4 Pt (Pt–Se–Pt 114°).", "The strongest bonds, judged by their lengths, form layers, and the shortest contact between those is Se–Se at 3.34 Å.", "No lower state came from starting with parallel spins.", "It has no gap, as the valence and conduction bands overlap, by at least 0.44 eV.", "With spin–orbit coupling it has no gap, as the valence and conduction bands overlap by at least 0.43 eV. Without it there is none, as they overlap by at least 0.44 eV. The two overlaps come from different k-points, so a change in them needn't all be the coupling's."]}, "run_times": {"relaxation_and_ground_state": ["The learned potential PET-MAD, first guess at the structure, which DFT may not use (10 atoms): 17 s on 4 vCPUs (Intel Xeon).", "r²SCAN+rVV10 single point, 2 runs (10 atoms): 10 s (48 k-points, spin-polarised) and 21 s (144 k-points, light settings) on 4 vCPUs.", "r²SCAN+rVV10 single point, 2 runs (10 atoms, 144 k-points, spin-polarised, light settings): 5 to 9 s each on 16 vCPUs (AMD EPYC).", "r²SCAN+rVV10 relaxation, 3 runs (10 atoms): from 9 s (160 k-points, 2 steps) to 20 s (392 k-points, 3 steps) on 16 vCPUs (AMD EPYC), summing to 45 s.", "r²SCAN+rVV10 single point with band energies, 3 runs (10 atoms, 210 k-points): from 8 s (bands at 22 k-points) to 15 s (bands at 286 k-points) on 16 vCPUs (AMD EPYC), summing to 32 s.", "r²SCAN+rVV10 single point with density of states (10 atoms, 90 k-points, 720-point k-mesh for the density of states): 9 s on 16 vCPUs (AMD EPYC).", "r²SCAN+rVV10+SOC single point with density of states (10 atoms, 90 k-points, 720-point k-mesh for the density of states): 50 s on 16 vCPUs (AMD EPYC).", "r²SCAN+rVV10+SOC single point with band energies (10 atoms, 90 k-points, bands at 15 k-points): 14 s on 16 vCPUs (AMD EPYC).", "Together these used 47 vCPU-minutes."]}}